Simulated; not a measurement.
{"series": "The residual resistivity of Al3V (D022) with defects, about 6 for each 100 of all the crystal's sites", "what_changes": "the defect", "about": "These values are gathered from the members' own records, and the series may have further members that aren't given here. A pair of members is compared in the methods that have both. The methods disagree on it if two put it in opposite orders, each by more than any stated margin, and it's otherwise too close to tell if one is within that margin. Signs are counted likewise. A percentage is null where the mean size is within the margin. Agreement between methods doesn't show that they're right.", "quantities": [{"quantity": "the residual resistivity, in µΩ·cm", "methods_and_checks": ["The Kubo–Greenwood formula on plane-wave DFT in VASP, with our own extrapolation from an added scattering rate η to none, in three random supercells of about 200 sites, with their atoms at rest after relaxations by a learned potential and then PBEsol. The cells' scatter leaves a value unsure by several per cent or more, in all the methods alike, so close members' order is unsure. We didn't calculate whether a crystal would hold so much disorder. We compared about 680 of our results with about 3 defects for each 100 sites, in PBEsol, with the dilute limit by another method and program, which they needn't match exactly. In hosts with ample carriers, about 530 defects with no spin gave a median of 0.99 times that limit, with four fifths between 0.78 and 1.22 times, and all between 0.3 and 2.5. Another 70 weak scatterers, whose limit is under 5 µΩ·cm, gave 0.8 to 2.3 times, and 34 that were run with spin 0.2 to 1.9. In semimetals and other hosts with few carriers, 46 gave 0.1 to 3.3 times. That leaves out the cases that we call unresolved and ten whose guests lay in another place, and no larger amount was compared. The functionals share these errors, so their spread is no bound on them. This method narrowly passed its lab check on crystals. r²SCAN (or PBEsol, for three with moments) was off by a factor of 1.32 on average, where our limit for passing is 1.35, against the measured residual resistivities of 21 crystals with 2 to 26% of vacancies or solutes. It gave 0.6 to 1.3 times the measured value, but 3.5 times for one nitride whose perfect crystal is unstable. It put in the right order all ten pairs that differ only in amount, and whose measured values differ by over 20%. None had interstitials or exchanged atoms, and none was of NiAl, TiN, Ru, Mo, Rh or Ir."], "members": [{"member": "Al on sites of V", "note": "The perfect crystal should give zero, but gives 110 µΩ·cm in r²SCAN, 160 µΩ·cm in PBEsol and 150 µΩ·cm in LDA, as the fit can take low transitions between a crystal's own bands for scattering. But these cells' spectrum in PBEsol is flat on average up to 0.3 eV, and each method's value is within 10% of what its lowest 0.05 eV gives with no fit, so the fit probably doesn't err so here. The perfect crystal has few or slow carriers, which so few k-points sample poorly, so with few or weak defects the value may be off severalfold.", "r²SCAN": 243.0, "PBEsol": 235.0, "LDA": 237.0}, {"member": "V on sites of Al", "note": "Its moments began parallel, and its electrons' spins never flip. Unaligned moments or spin–orbit coupling could raise the value. r²SCAN tends to overestimate metals' moments. Above about 300 µΩ·cm, localisation and the functionals' too small gaps matter, so the true value may be far higher. The perfect crystal should give zero, but gives 160 µΩ·cm in PBEsol, 110 µΩ·cm in r²SCAN and 150 µΩ·cm in LDA, as the fit can take low transitions between a crystal's own bands for scattering. But these cells' spectrum in PBEsol is flat on average up to 0.3 eV, and each method's value is within 10% of what its lowest 0.05 eV gives with no fit, so the fit probably doesn't err so here. The perfect crystal has few or slow carriers, which so few k-points sample poorly, so with few or weak defects the value may be off severalfold. ", "PBEsol": 348.0, "r²SCAN": 406.0, "LDA": 346.0}, {"member": "vacancies on sites of Al", "note": "This method couldn't resolve the resistivity, so none is given. The perfect crystal should give zero, but on average over the functionals it gives over half as much as these cells, as the fit can take low transitions between a crystal's own bands for scattering. A cell changed its shape by 3%, which a film's surroundings might not allow."}, {"member": "vacancies on sites of V", "note": "The perfect crystal should give zero, but gives 110 µΩ·cm in r²SCAN, 160 µΩ·cm in PBEsol and 150 µΩ·cm in LDA, as the fit can take low transitions between a crystal's own bands for scattering. So the method may not resolve this value, which could be much too high. The perfect crystal has few or slow carriers, which so few k-points sample poorly, so with few or weak defects the value may be off severalfold.", "r²SCAN": 331.0, "PBEsol": 324.0, "LDA": 325.0}], "agreement": {"margin": 2.0, "all methods": {"on_each_member's_sign": {"agree": 3, "disagree": 0}, "on_each_pair's_order": {"agree": 3, "disagree": 0}}, "PBEsol against r²SCAN": {"on_each_member's_sign": {"agree": 3, "disagree": 0}, "on_each_pair's_order": {"agree": 3, "disagree": 0}, "mean_difference": -24.3, "mean_absolute_difference_as_percent_of_the_mean_size": 7.4, "mean_absolute_difference_in_changes_between_members_as_percent_of_their_mean_size": 31.3}, "LDA against r²SCAN": {"on_each_member's_sign": {"agree": 3, "disagree": 0}, "on_each_pair's_order": {"agree": 3, "disagree": 0}, "mean_difference": -24.0, "mean_absolute_difference_as_percent_of_the_mean_size": 7.3, "mean_absolute_difference_in_changes_between_members_as_percent_of_their_mean_size": 33.1}}}]}